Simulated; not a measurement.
{"material": "PbHf₀.₂₅Sn₀.₇₅O₃/SrZrO₃ on BaSnO₃(001)", "family": "junctions of perovskite oxides", "design": {"substrate": "BaSnO3", "face": "001", "first": "PbHf0.25Sn0.75O3", "second": "SrZrO3"}, "junction": "PbHf₀.₂₅Sn₀.₇₅O₃/SrZrO₃ on BaSnO₃(001)", "structure": "perovskite", "substrate": "BaSnO₃", "face": "(001)", "method": {"program": "dft", "version": "0.2.0 for most permittivities and relaxations of superlattices", "settings": "PAW at 520 eV. Each layer is relaxed in r²SCAN as a strained bulk crystal. Its band edges are those of a dielectric-dependent hybrid, which is PBE0 with its share of exact exchange set once to the inverse of the layer's electronic permittivity in r²SCAN. r²SCAN adds the shifts from a finer k-mesh and from spin–orbit coupling. The potentials at the atoms of an r²SCAN superlattice line up the two layers, whose middles are held while the interfaces relax, and the barriers are the mean of its two interfaces'."}, "check_against_measurements": {"summary": "The barrier for holes was compared with five measured junctions (Schafranek et al., 2011; Treske et al., 2015; Baniecki et al., 2017; Kim et al., 2019; Hoffmann et al., 2026), which are too few for a verdict. Two of the five are photoemission values that their authors think 0.3 and 0.4 eV too small, and two more junctions were left out since laboratories disagree. Its mean error was 0.58 eV in a value, more than the measured values' mean size of 0.34 eV, and 0.43 eV in a change between two junctions, which beats predicting no change (0.73 eV) only through one of the five. Two barriers calculated as 1.1 eV were measured as 0.16 and 0.30 eV, and one calculated as −0.54 eV as 0.15 eV. HSE06, which hadn't been chosen beforehand, did better on the same five, with 0.37 eV in a value and 0.16 eV in a change. The barrier for electrons did worse than predicting no change, with a mean error of 1.2 eV on six junctions, whose values were derived from valence offsets and gaps, or from tunnelling fits that their authors call underestimates (Kim et al., 2017 and 2019; Cho et al., 2021). Alloys and the gaps are unchecked.", "properties": {"barrier for holes": {"bar": "missed, with too few cases, an error in a change of 0.43 eV, against a bar of 0.35 and 0.73 for predicting no change, and an error in a value of 0.58 eV, against a bar of 0.17", "least_change_taken_as_resolved": "0.75 eV"}}, "failed": {"barrier for electrons": "an error in a change of 0.83 eV, against a bar of 0.13 and 0.27 for predicting no change"}}, "warnings": "An alloy is one small ordered cell, the interfaces are undoped, and the atoms don't vibrate. Whether a layer could be grown, or would relax its strain, separate or take another structure, is untested. Each bulk layer keeps a centre of inversion, so a ferroelectric is calculated unpolarised. The superlattice's free planes can polarise. In five junctions with a titanate, barring their moves in the plane changed the r²SCAN line-up by up to 0.05 eV. Relaxed in the DFT code's r²SCAN, eleven alloys' lattice constants lay from 0.1% below to 0.8% above the interpolated ones, so an alloy's strains can be out by that much. Two B cations in equal amounts are in rock-salt order, whose gap may be far from a random alloy's. The layers share an AO plane at one interface and a BO₂ plane at the other, and the barriers are the mean of the two. Those planes leave no charge even where the cations' valences differ, so any electron gas is left out.", "definitions": "The barrier for electrons is the second layer's conduction edge less the first's, and that for holes is the first's valence edge less the second's. Of the four methods, the last is the result, and the only one that the check against measurements speaks of. The substrate only sets the lattice in the plane. Strain is positive under tension, against a lattice that in an alloy is interpolated linearly between calculated ones.", "barriers_from_the_first_layer_into_the_second_eV": {"r²SCAN": {"electrons": 0.843, "holes": 0.507}, "HSE06": {"electrons": 1.021, "holes": 0.699}, "dielectric-dependent hybrid": {"electrons": 1.18, "holes": 0.988}, "that hybrid with spin–orbit coupling": {"electrons": 1.512, "holes": 0.971}}, "calculated_alignment": "straddling (type I)", "layers": [{"material": "PbHf₀.₂₅Sn₀.₇₅O₃", "is_an_ordered_model_of_an_alloy": true, "strains_along_the_cell_vectors_in_the_plane_percent": [1.2, 1.2], "principal_strains_in_the_plane_percent": [1.2, 1.2], "strain_along_the_growth_percent": -1.35, "mean_bonds_A": {"Hf–O": 2.086, "Sn–O": 2.075}, "mean_B_O_B_angles_degrees": {"in the plane": 162.1, "across the plane": 158.4}, "electronic_permittivity_r2scan": 5.57, "share_of_exact_exchange": 0.179, "orbitals_of_the_edges_r2scan": {"valence": {"O 2s": 0.005, "O 2p": 0.769, "Sn 5p": 0.006, "Pb 6s": 0.212}, "conduction": {"O 2s": 0.137, "O 2p": 0.077, "Hf 5d": 0.015, "Sn 5s": 0.005, "Pb 6p": 0.763}}, "gap_eV": {"r²SCAN": 2.925, "HSE06": 3.574, "dielectric-dependent hybrid": 3.756, "that hybrid with spin–orbit coupling": 3.433}, "structure_before_relaxing_A": {"symbols": ["O", "O", "O", "O", "O", "O", "O", "O", "O", "O", "O", "O", "Hf", "Sn", "Sn", "Sn", "Pb", "Pb", "Pb", "Pb"], "cell": [[5.842, 0.0, 0.0], [0.0, 5.842, 0.0], [0.0, 0.0, 8.106007]], "positions": [[1.31445, 1.60655, -0.202657], [4.23545, 1.31445, 0.202657], [1.60655, 4.52755, -0.202657], [4.52755, 4.23545, 0.202657], [0.292091, 0.0, 2.026502], [2.628909, 2.921, 2.026502], [1.31445, 1.60655, 4.25566], [4.23545, 1.31445, 3.850347], [1.60655, 4.52755, 4.25566], [4.52755, 4.23545, 3.850347], [-0.292091, 0.0, 6.079506], [3.213091, 2.921, 6.079506], [0.0, 0.0, 0.0], [2.921, 2.921, 0.0], [0.0, 0.0, 4.053004], [2.921, 2.921, 4.053004], [2.921, 0.0, 2.026502], [0.0, 2.921, 2.026502], [2.921, 0.0, 6.079506], [0.0, 2.921, 6.079506]]}, "structure_after_relaxing_A": {"symbols": ["O", "O", "O", "O", "O", "O", "O", "O", "O", "O", "O", "O", "Hf", "Sn", "Sn", "Sn", "Pb", "Pb", "Pb", "Pb"], "cell": [[5.842, 0.0, 0.0], [0.0, 5.842, 0.0], [-0.002221, -4.1e-05, 8.053998]], "positions": [[1.468689, 1.463931, 7.749777], [4.374649, 1.467573, 0.303632], [1.465131, 4.374386, 7.750366], [4.37109, 4.378029, 0.304221], [0.354223, -0.00079, 2.031493], [2.50578, 2.916055, 2.024055], [1.465496, 1.458671, 4.375249], [4.378381, 1.462479, 3.679462], [1.461398, 4.379481, 4.374536], [4.374283, 4.383289, 3.678749], [5.485556, 0.00075, 6.022505], [3.333999, 2.925904, 6.029943], [0.0, 0.0, -0.0], [2.921, 2.921, -0.0], [-0.00111, -2e-05, 4.026999], [2.91989, 2.92098, 4.026999], [3.027172, 0.00494, 2.021173], [-0.091435, 2.923888, 2.019851], [2.812607, -0.004981, 6.032825], [0.089214, 2.918071, 6.034147]]}}, {"material": "SrZrO₃", "is_an_ordered_model_of_an_alloy": false, "strains_along_the_cell_vectors_in_the_plane_percent": [0.52, 0.52], "principal_strains_in_the_plane_percent": [0.52, 0.52], "strain_along_the_growth_percent": -0.44, "mean_bonds_A": {"Zr–O": 2.104}, "mean_B_O_B_angles_degrees": {"in the plane": 156.8, "across the plane": 154.9}, "electronic_permittivity_r2scan": 4.25, "share_of_exact_exchange": 0.236, "orbitals_of_the_edges_r2scan": {"valence": {"O 2p": 0.988}, "conduction": {"O 2p": 0.022, "Zr 4d": 0.977}}, "gap_eV": {"r²SCAN": 4.275, "HSE06": 5.294, "dielectric-dependent hybrid": 5.924, "that hybrid with spin–orbit coupling": 5.916}, "structure_before_relaxing_A": {"symbols": ["O", "O", "O", "O", "O", "O", "O", "O", "O", "O", "O", "O", "Zr", "Zr", "Zr", "Zr", "Sr", "Sr", "Sr", "Sr"], "cell": [[5.842, 0.0, 0.0], [0.0, 5.842, 0.0], [0.0, 0.0, 8.194647]], "positions": [[1.31445, 1.60655, -0.204851], [4.23545, 1.31445, 0.204851], [1.60655, 4.52755, -0.204851], [4.52755, 4.23545, 0.204851], [0.292121, 0.0, 2.048662], [2.628879, 2.921, 2.048662], [1.31445, 1.60655, 4.302175], [4.23545, 1.31445, 3.892472], [1.60655, 4.52755, 4.302175], [4.52755, 4.23545, 3.892472], [-0.292121, 0.0, 6.145985], [3.213121, 2.921, 6.145985], [0.0, 0.0, 0.0], [2.921, 2.921, 0.0], [0.0, 0.0, 4.097323], [2.921, 2.921, 4.097323], [2.921, 0.0, 2.048662], [0.0, 2.921, 2.048662], [2.921, 0.0, 6.145985], [0.0, 2.921, 6.145985]]}, "structure_after_relaxing_A": {"symbols": ["O", "O", "O", "O", "O", "O", "O", "O", "O", "O", "O", "O", "Zr", "Zr", "Zr", "Zr", "Sr", "Sr", "Sr", "Sr"], "cell": [[5.842, 0.0, 0.0], [0.0, 5.842, 0.0], [0.0, 0.0, 8.183975]], "positions": [[1.270082, 1.652292, 7.858489], [4.191082, 1.268708, 0.325486], [1.650918, 4.573292, 7.858489], [4.571918, 4.189708, 0.325486], [0.44311, 0.106018, 2.045994], [2.47789, 3.027018, 2.045994], [1.270082, 1.652292, 4.417473], [4.191082, 1.268708, 3.766502], [1.650918, 4.573292, 4.417473], [4.571918, 4.189708, 3.766502], [5.39889, -0.106018, 6.137981], [3.36411, 2.814982, 6.137981], [0.0, 0.0, -0.0], [2.921, 2.921, -0.0], [0.0, 0.0, 4.091987], [2.921, 2.921, 4.091987], [2.957886, -0.166773, 2.045994], [-0.036886, 2.754227, 2.045994], [2.884114, 0.166773, 6.137981], [0.036886, 3.087773, 6.137981]]}}], "superlattice": {"thicknesses_A": {"PbHf₀.₂₅Sn₀.₇₅O₃": 22.1, "SrZrO₃": 26.6}, "atoms_held": [1, 3, 6, 8, 11, 14, 17, 20, 23, 26, 29, 31, 34, 36, 39, 42, 45, 48, 51, 53, 56, 59, 63, 66, 70, 73, 76, 79, 82, 85, 89, 92, 95, 98, 102, 105, 108, 111, 115, 118], "structure_before_relaxing_A": {"symbols": ["O", "O", "O", "O", "O", "O", "O", "O", "O", "O", "O", "O", "O", "O", "O", "O", "O", "O", "O", "O", "O", "O", "O", "O", "O", "O", "O", "O", "O", "O", "O", "O", "O", "Hf", "Hf", "Hf", "Sn", "Sn", "Sn", "Sn", "Sn", "Sn", "Sn", "Sn", "Pb", "Pb", "Pb", "Pb", "Pb", "Pb", "Pb", "Pb", "Pb", "Pb", "Pb", "O", "O", "O", "O", "O", "O", "O", "O", "O", "O", "O", "O", "O", "O", "O", "O", "O", "O", "O", "O", "O", "O", "O", "O", "O", "O", "O", "O", "O", "O", "O", "O", "O", "O", "O", "O", "O", "O", "O", "Zr", "Zr", "Zr", "Zr", "Zr", "Zr", "Zr", "Zr", "Zr", "Zr", "Zr", "Zr", "Zr", "Sr", "Sr", "Sr", "Sr", "Sr", "Sr", "Sr", "Sr", "Sr", "Sr", "Sr", "Sr", "Sr"], "cell": [[5.842, 0.0, 0.0], [0.0, 5.842, 0.0], [-0.006108, -0.000113, 48.746413]], "positions": [[1.464802, 1.463859, 48.442192], [1.468689, 1.463931, 7.749777], [1.466468, 1.46389, 15.803775], [4.372428, 1.467532, 8.35763], [4.370207, 1.467491, 16.411628], [1.461244, 4.374314, 48.442781], [1.465131, 4.374386, 7.750366], [1.46291, 4.374345, 15.804364], [4.368869, 4.377988, 8.358219], [4.366648, 4.377947, 16.412217], [0.354223, 5.84121, 2.031493], [0.352002, 5.841169, 10.085491], [0.349781, 5.841128, 18.139489], [2.50578, 2.916055, 2.024055], [2.503559, 2.916014, 10.078053], [2.501338, 2.915973, 18.132051], [1.465496, 1.458671, 4.375249], [1.463275, 1.45863, 12.429247], [1.461054, 1.458589, 20.483245], [4.378381, 1.462479, 3.679462], [4.37616, 1.462438, 11.73346], [4.373939, 1.462397, 19.787458], [1.461398, 4.379481, 4.374536], [1.459177, 4.37944, 12.428534], [1.456956, 4.379399, 20.482532], [4.374283, 4.383289, 3.678749], [4.372062, 4.383248, 11.732747], [4.369841, 4.383207, 19.786745], [5.485556, 0.00075, 6.022505], [5.483335, 0.000709, 14.076503], [3.333999, 2.925904, 6.029943], [3.331778, 2.925863, 14.083941], [3.329557, 2.925822, 22.137939], [-0.0, -0.0, -0.0], [5.839779, 5.841959, 8.053998], [5.837558, 5.841918, 16.107996], [2.918779, 2.920959, 8.053998], [2.916558, 2.920918, 16.107996], [5.84089, 5.84198, 4.026999], [5.838669, 5.841939, 12.080997], [5.836448, 5.841898, 20.134995], [2.91989, 2.92098, 4.026999], [2.917669, 2.920939, 12.080997], [2.915448, 2.920898, 20.134995], [3.027172, 0.00494, 2.021173], [3.024951, 0.004899, 10.075171], [3.02273, 0.004858, 18.129169], [5.750565, 2.923888, 2.019851], [5.748344, 2.923847, 10.073849], [5.746123, 2.923806, 18.127847], [2.812607, 5.837019, 6.032825], [2.810386, 5.836978, 14.086823], [0.089214, 2.918071, 6.034147], [0.086993, 2.91803, 14.088145], [0.084772, 2.917989, 22.142143], [1.263974, 1.652179, 23.869002], [1.263974, 1.652179, 32.052977], [1.263974, 1.652179, 40.236952], [4.184974, 1.268595, 24.519974], [4.184974, 1.268595, 32.703949], [4.184974, 1.268595, 40.887924], [4.191082, 1.268708, 0.325486], [1.64481, 4.573179, 23.869002], [1.64481, 4.573179, 32.052977], [1.64481, 4.573179, 40.236952], [4.56581, 4.189595, 24.519974], [4.56581, 4.189595, 32.703949], [4.56581, 4.189595, 40.887924], [4.571918, 4.189708, 0.325486], [0.437002, 0.105905, 26.240482], [0.437002, 0.105905, 34.424457], [0.437002, 0.105905, 42.608432], [2.471782, 3.026905, 26.240482], [2.471782, 3.026905, 34.424457], [2.471782, 3.026905, 42.608432], [1.263974, 1.652179, 28.611961], [1.263974, 1.652179, 36.795936], [1.263974, 1.652179, 44.979911], [4.184974, 1.268595, 27.96099], [4.184974, 1.268595, 36.144965], [4.184974, 1.268595, 44.32894], [1.64481, 4.573179, 28.611961], [1.64481, 4.573179, 36.795936], [1.64481, 4.573179, 44.979911], [4.56581, 4.189595, 27.96099], [4.56581, 4.189595, 36.144965], [4.56581, 4.189595, 44.32894], [5.392782, 5.735869, 22.148494], [5.392782, 5.735869, 30.332469], [5.392782, 5.735869, 38.516444], [5.392782, 5.735869, 46.700419], [3.358002, 2.814869, 30.332469], [3.358002, 2.814869, 38.516444], [3.358002, 2.814869, 46.700419], [5.835892, 5.841887, 24.194488], [5.835892, 5.841887, 32.378463], [5.835892, 5.841887, 40.562438], [2.914892, 2.920887, 24.194488], [2.914892, 2.920887, 32.378463], [2.914892, 2.920887, 40.562438], [2.921, 2.921, 0.0], [5.835892, 5.841887, 28.286475], [5.835892, 5.841887, 36.47045], [5.835892, 5.841887, 44.654425], [2.914892, 2.920887, 28.286475], [2.914892, 2.920887, 36.47045], [2.914892, 2.920887, 44.654425], [2.951778, 5.675114, 26.240482], [2.951778, 5.675114, 34.424457], [2.951778, 5.675114, 42.608432], [5.799006, 2.754114, 26.240482], [5.799006, 2.754114, 34.424457], [5.799006, 2.754114, 42.608432], [2.878006, 0.16666, 22.148494], [2.878006, 0.16666, 30.332469], [2.878006, 0.16666, 38.516444], [2.878006, 0.16666, 46.700419], [0.030778, 3.08766, 30.332469], [0.030778, 3.08766, 38.516444], [0.030778, 3.08766, 46.700419]]}, "structure_after_relaxing_A": {"symbols": ["O", "O", "O", "O", "O", "O", "O", "O", "O", "O", "O", "O", "O", "O", "O", "O", "O", "O", "O", "O", "O", "O", "O", "O", "O", "O", "O", "O", "O", "O", "O", "O", "O", "Hf", "Hf", "Hf", "Sn", "Sn", "Sn", "Sn", "Sn", "Sn", "Sn", "Sn", "Pb", "Pb", "Pb", "Pb", "Pb", "Pb", "Pb", "Pb", "Pb", "Pb", "Pb", "O", "O", "O", "O", "O", "O", "O", "O", "O", "O", "O", "O", "O", "O", "O", "O", "O", "O", "O", "O", "O", "O", "O", "O", "O", "O", "O", "O", "O", "O", "O", "O", "O", "O", "O", "O", "O", "O", "O", "Zr", "Zr", "Zr", "Zr", "Zr", "Zr", "Zr", "Zr", "Zr", "Zr", "Zr", "Zr", "Zr", "Sr", "Sr", "Sr", "Sr", "Sr", "Sr", "Sr", "Sr", "Sr", "Sr", "Sr", "Sr", "Sr"], "cell": [[5.842, 0.0, 0.0], [0.0, 5.842, 0.0], [-0.006108, -0.000113, 48.746413]], "positions": [[1.308713, 1.582792, 48.363204], [1.468689, 1.463931, 7.749777], [1.470828, 1.474245, 15.814424], [4.372428, 1.467532, 8.35763], [4.419825, 1.530373, 16.395499], [1.585293, 4.51569, 48.358384], [1.465131, 4.374386, 7.750366], [1.46025, 4.385597, 15.807734], [4.368869, 4.377988, 8.358219], [4.328607, 4.431764, 16.39211], [0.30147, 5.701502, 2.013276], [0.352002, 5.841169, 10.085491], [0.322523, 5.964311, 18.146744], [2.619683, 2.776294, 2.026325], [2.503559, 2.916014, 10.078053], [2.532561, 3.078994, 18.132095], [1.473958, 1.43173, 4.345365], [1.463275, 1.45863, 12.429247], [1.422197, 1.505763, 20.475851], [4.315909, 1.374257, 3.721164], [4.37616, 1.462438, 11.73346], [4.378195, 1.498676, 19.827366], [1.452326, 4.350581, 4.343028], [1.459177, 4.37944, 12.428534], [1.497959, 4.445676, 20.480852], [4.455572, 4.28698, 3.729], [4.372062, 4.383248, 11.732747], [4.310545, 4.463279, 19.866014], [5.501179, -0.086268, 6.021166], [5.483335, 0.000709, 14.076503], [3.311886, 2.778726, 6.032722], [3.331778, 2.925863, 14.083941], [3.253747, 2.857276, 22.143199], [0.012228, 0.04525, -0.053621], [5.839779, 5.841959, 8.053998], [5.829071, 5.829247, 16.103273], [2.918779, 2.920959, 8.053998], [2.919888, 2.918069, 16.102719], [5.843835, 5.856427, 4.023204], [5.838669, 5.841939, 12.080997], [5.844952, 5.820923, 20.151417], [2.921689, 2.942184, 4.035291], [2.917669, 2.920939, 12.080997], [2.904703, 2.935293, 20.14106], [3.011807, 0.229412, 2.025272], [3.024951, 0.004899, 10.075171], [2.993666, -0.179839, 18.144123], [5.750014, 3.136204, 2.025788], [5.748344, 2.923847, 10.073849], [5.743571, 2.72454, 18.140284], [2.832948, 6.018819, 6.027248], [2.810386, 5.836978, 14.086823], [0.08962, 3.062044, 6.022585], [0.086993, 2.91803, 14.088145], [0.087853, 2.772879, 22.128546], [1.259766, 1.672127, 23.93513], [1.263974, 1.652179, 32.052977], [1.265068, 1.652467, 40.230461], [4.199365, 1.285668, 24.518954], [4.184974, 1.268595, 32.703949], [4.185607, 1.272044, 40.88327], [4.180838, 1.229844, 0.180793], [1.699523, 4.630261, 23.951882], [1.64481, 4.573179, 32.052977], [1.642878, 4.573738, 40.229954], [4.549586, 4.223345, 24.551815], [4.56581, 4.189595, 32.703949], [4.563917, 4.192923, 40.883415], [4.595368, 4.15962, 0.174918], [0.428688, 0.118399, 26.241802], [0.437002, 0.105905, 34.424457], [0.438412, 0.109969, 42.59739], [2.481298, 3.01465, 26.244626], [2.471782, 3.026905, 34.424457], [2.467498, 3.031495, 42.595493], [1.265559, 1.650756, 28.612388], [1.263974, 1.652179, 36.795936], [1.25647, 1.662609, 44.953523], [4.186272, 1.263926, 27.970812], [4.184974, 1.268595, 36.144965], [4.180506, 1.270288, 44.318915], [1.649916, 4.573901, 28.608826], [1.64481, 4.573179, 36.795936], [1.648834, 4.583323, 44.954774], [4.574343, 4.182663, 27.963741], [4.56581, 4.189595, 36.144965], [4.566912, 4.191473, 44.320605], [5.442886, 5.969384, 22.142336], [5.39389, 5.733732, 30.333739], [5.392782, 5.735869, 38.516444], [5.408865, 5.743758, 46.682315], [3.358974, 2.815028, 30.334484], [3.358002, 2.814869, 38.516444], [3.34034, 2.81673, 46.67621], [5.850494, 5.790889, 24.210723], [5.835892, 5.841887, 32.378463], [5.835205, 5.843761, 40.556649], [2.9336, 2.911383, 24.208469], [2.914892, 2.920887, 32.378463], [2.914461, 2.923092, 40.555245], [2.901572, 2.973079, -0.052631], [5.835687, 5.837626, 28.291256], [5.835892, 5.841887, 36.47045], [5.838442, 5.846495, 44.637142], [2.919748, 2.919509, 28.288511], [2.914892, 2.920887, 36.47045], [2.907326, 2.926201, 44.632467], [2.950257, 5.677544, 26.23625], [2.951778, 5.675114, 34.424457], [2.950216, 5.679025, 42.599187], [5.809148, 2.731189, 26.238626], [5.799006, 2.754114, 34.424457], [5.797853, 2.756225, 42.600284], [2.907058, 0.059409, 22.127092], [2.878589, 0.166526, 30.331314], [2.878006, 0.16666, 38.516444], [2.888587, 0.179927, 46.6819], [0.031549, 3.085004, 30.330823], [0.030778, 3.08766, 38.516444], [0.013321, 3.096115, 46.68228]]}}, "run_times": ["r²SCAN relaxation of a strained layer in the DFT code, 4 runs (20 atoms): 22 to 145 s each on 16 vCPUs (AMD EPYC, Intel Xeon).", "r²SCAN bands and permittivity of a strained layer in the DFT code, 2 runs (20 atoms): 84 to 223 s each on 16 vCPUs (AMD EPYC, Intel Xeon).", "r²SCAN, HSE06, dielectric-dependent hybrid and spin–orbit levels of a strained layer in the DFT code, 2 runs (20 atoms): 160 to 261 s each on 16 vCPUs (AMD EPYC).", "r²SCAN relaxation of the superlattice (120 atoms): 361 s on 16 vCPUs (AMD EPYC)."]}